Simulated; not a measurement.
{"formula": "Y3NiAl2", "space_group": "Pnma", "property": "orbital make-up of the electronic states", "method": {"name": "r²SCAN, with Löwdin's projections of the states", "program": "our DFT code", "known_error": "In our tests on 61 crystals, our DFT code and VASP agreed within 0.05 eV on a centre and 1 point on a share nine times in ten, but another choice of orbitals often changes a share by 10 to 60% of itself, and typically moves a centre by 0.1 eV, or by 0.3 for an early metal's d and 0.7 for a metal's p."}, "notes": ["Our DFT code projects the states on free atoms' orbitals, made orthogonal by Löwdin's method, and our own script averages over energy, so counts and shares are approximate.", "A shell's centre is the mean energy of the middle 80% of its filled states, over all its element's atoms, and its marks are the means around their 10% and 90% points. Its count includes its share of the bonds, so a formally empty shell has one too.", "Energies are from the Fermi level, and states are counted down to −12 eV, or −17 for Y 4d and Al 3p. A shell may have gaps between its marks, so its centre is a mean and needn't be a level. Weight in a distant band can pull a mark far out, and the centre too.", "Densities of states are of both spins, and are converged to about 5%, except beside narrow peaks and in dips. Those at the Fermi level are averaged over about 0.1 eV, so beside a steep edge they take in its tail.", "The rest of the states lies in shells that aren't named, such as most elements' outer s, or in no orbital, as between the atoms. Most metals' empty p shells aren't projected on, so their neighbours' counts and shares take in part of that weight.", "The d shell of Y is wide enough to take in part of the neighbours' states, so its weight in the filled states and at the Fermi level can be too high."], "caution": "The crystal's structure or ground state is in some doubt; see the notes after the results.", "values": {"filled_shells": {"Y 4d": {"electrons_per_atom": 2.0, "centre_eV": -1.62, "lower_mark_eV": -4.5, "upper_mark_eV": -0.2}, "Ni 3d": {"electrons_per_atom": 8.8, "centre_eV": -1.96, "lower_mark_eV": -2.6, "upper_mark_eV": -1.1}, "Al 3p": {"electrons_per_atom": 2.5, "centre_eV": -1.68, "lower_mark_eV": -3.7, "upper_mark_eV": -0.3}}, "states_at_the_fermi_level_per_eV_per_atom": 0.73, "mean_states_per_eV_per_atom_in_ranges_from_the_fermi_level": {"−1.5 to 0 eV": 0.86, "−0.3 to 0 eV": 0.79, "0 to 0.3 eV": 0.87, "0 to 1.5 eV": 0.8}, "shares_at_the_fermi_level_percent": {"Y 4d": 56, "Al 3p": 26, "Ni 3d": 10, "the rest": 8}, "states_at_the_fermi_level_per_eV_per_atom_of_its_element": {"Y 4d": 0.82, "Ni 3d": 0.44, "Al 3p": 0.57}}, "structure": {"cell": {"a": 11.738, "b": 4.378, "c": 11.089}, "sites": [["Y", "4c", 0.0506, 0.25, 0.1277], ["Y", "4c", 0.2194, 0.25, 0.8113], ["Y", "4c", 0.3844, 0.25, 0.0673], ["Ni", "4c", 0.12, 0.25, 0.3798], ["Al", "4c", 0.2974, 0.25, 0.5112], ["Al", "4c", 0.4737, 0.25, 0.8114]], "relaxed_in": "r²SCAN", "starting_structure": "a calculated one from the Alexandria database"}, "ground_state": {"method": "r²SCAN", "program": "our DFT code", "energy_above_hull_meV_per_atom": 55, "magnetic_order": "ferromagnetic"}, "notes_on_the_results": {"notes": ["Within 1.5 eV of the Fermi level the density of states, per eV and atom and averaged over about 0.1 eV, is highest (1.07) at −0.60 eV. Within 1.5 eV of the Fermi level it is lowest (0.63) at +1.30 eV.", "The remaining notes are on the crystal's structure and ground state.", "DFT often gives a metal weak moments that the real one lacks, so this one's may not be real."]}, "run_times": {"this_property": ["Our DFT code, r²SCAN single point with density of states (24 atoms, 96 k-points, 540-point k-mesh for the density of states, spin-polarised): 5.9 min on 16 vCPUs (Intel Xeon)."]}}